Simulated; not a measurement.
{"formula": "MgCoP2O7", "space_group": "P-1", "property": "altermagnetism and spin splitting", "method": {"name": "r²SCAN+U (U = 2.3 eV on Co)", "program": "dft", "known_error": "Its classing of a given order agreed with a second analysis for all 137 antiferromagnets in our tests, so it is as sure as the calculated order and structure."}, "notes": ["The remaining notes are on the crystal's structure and ground state.", "In our tests on oxides, the gap in r²SCAN with a U missed measured ones by 0.5 eV on average, and was about as often too wide as too narrow.", "r²SCAN+U can choose the wrong magnetic order, or give one to a crystal that really has none."], "structure": {"cell": {"a": 5.444, "b": 6.373, "c": 7.322, "alpha": 82.21, "beta": 86.87, "gamma": 71.97}, "sites": [["Mg", "2i", 0.1681, 0.3426, 0.3503], ["Co", "2i", 0.2476, 0.8365, 0.8041], ["P", "2i", 0.2696, 0.8043, 0.3856], ["P", "2i", 0.3064, 0.3139, 0.9077], ["O", "2i", 0.1107, 0.0448, 0.3291], ["O", "2i", 0.107, 0.6483, 0.4292], ["O", "2i", 0.1421, 0.5463, 0.8286], ["O", "2i", 0.1895, 0.1334, 0.889], ["O", "2i", 0.391, 0.3114, 0.1043], ["O", "2i", 0.4267, 0.727, 0.2051], ["O", "2i", 0.4526, 0.7835, 0.5427]], "relaxed_in": "r²SCAN+U (U = 2.3 eV on Co)", "starting_structure": "a calculated one from the Alexandria database"}, "values": {"is_altermagnet": false, "largest_spin_moment_within_a_sphere_μB": 2.59}, "ground_state": {"method": "r²SCAN+U", "program": "dft", "energy_above_hull_meV_per_atom": 1, "magnetic_order": "antiferromagnetic"}, "notes_on_the_results": {"notes": ["In the calculated order, spins are parallel out to 4.94 Å, and opposed in all of the Co–Co pairs at 5.11 Å and in all at 5.17 Å. The real crystal's pattern can be another.", "It isn't an altermagnet, since a translation takes one spin's atoms to the other's, which makes the two spins' bands the same at every k-point. None of the orders that were searched is one."]}}